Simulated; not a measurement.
{"formula": "SrMn2AsP", "space_group": "I4mm", "property": "magnetic ground state among collinear orders", "method": {"name": "r²SCAN", "program": "dft", "known_error": "On insulators without a U in our tests, it told rightly whether a magnet has a net moment or is an antiferromagnet in 124 of 135, missed measured ordered moments by 0.4 μB on average, and gave an order to 9 of 22 that really have none. Its competing phases and elements may have used one too. Put on one zero, their energies agreed within 0.13 meV per atom in nine of ten, but about one magnetic run in fifty ended in another state."}, "notes": ["The moments are spins alone, and a site's is that within a sphere whose radius is about 0.4 of its atom's shortest bond."], "caution": "Some of these results are doubtful; see the notes after them.", "structure": {"cell": {"a": 4.025, "c": 12.824}, "sites": [["Sr", "2a", 0, 0, 0], ["Mn", "4b", 0, 0.5, 0.2427], ["As", "2a", 0, 0, 0.3618], ["P", "2a", 0, 0, 0.6361]], "relaxed_in": "r²SCAN", "starting_structure": "a calculated one from the Open Quantum Materials Database"}, "values": {"magnetic_order": "antiferromagnetic", "kind_of_order_is_decided_in_this_method": true, "net_moment_μB_per_formula_unit": 0.0, "site_moments_μB": {"Mn": [3.73, -3.73]}, "list_of_orders": [{"order": "the ground state's order (spins opposed in all of the Mn–Mn pairs at 2.85 Å and all at 6.41 Å)", "energy_meV_per_magnetic_atom": -477}, {"order": "spins opposed in all of the Mn–Mn pairs at 2.85 Å and none at 6.41 Å", "energy_meV_per_magnetic_atom": -451}, {"order": "spins opposed in half of the Mn–Mn pairs at 2.85 Å and all at 6.41 Å", "energy_meV_per_magnetic_atom": -359}, {"order": "spins opposed in half of the Mn–Mn pairs at 2.85 Å and none at 6.41 Å", "energy_meV_per_magnetic_atom": -342}, {"order": "parallel spins", "energy_meV_per_magnetic_atom": 0}]}, "ground_state": {"method": "r²SCAN", "program": "dft", "energy_above_hull_meV_per_atom": 6}, "notes_on_the_results": {"notes": ["By their coarse meshes of k-points, the list's energies can be several meV off.", "Spins are opposed in all of the Mn–Mn pairs at 2.85 Å and in none at 4.03 Å. The spins form alternating (101) layers, 1.9 Å apart.", "This is the lowest state found from 23 collinear starts. The list's distances and energies, per Mn, are from rougher runs with fewer k-points, on one structure close to the final one. With the two compared states relaxed and with the full k-points, this state lies 455 meV per Mn below parallel spins. The list leaves out further states, from −0.1 up. In the list, the states at −342 and 0 are metals.", "Without a U, the gap in r²SCAN of a compound with moments on an open d shell can be several times too narrow."]}}